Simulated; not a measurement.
{"material": "amorphous In₈₄Zn₁₆ oxide", "nominal_atomic_percent": {"In": 34.71, "O": 58.68, "Zn": 6.61}, "how_its_cells_were_made": "The learned potential PET-MAD-S 1.6 cooled 6 melts of about 98 atoms (starting temperature 3100 to 3700 K) at 68 to 250 K/ps, with its pressure corrected to DFT's, to 45% of their starting temperature, and then to 300 K in a few ps. VASP, in r²SCAN+rVV10 without spin, then relaxed each glass's atoms and volume at 0 K. Springs kept the hot anions from pairing. So fast a quench leaves more disorder than a real glass has, and the composition may really crystallise or unmix.", "cell": "Number 1 of 6. One cell's values scatter about the glass's.", "atoms_in_the_cell": {"In": 34, "O": 58, "Zn": 7}, "structure": {"method": "A learned potential's quench, last relaxed in r²SCAN+rVV10 by our DFT code.", "cubic_cell_side_angstrom": 10.916, "positions_angstrom": {"In": [[9.67, 4.33, 10.03], [6.45, 8.79, 6.11], [5.9, 1.28, 7.14], [3.36, 10.39, 6.19], [8.36, 9.81, 8.64], [0.61, 10.0, 8.42], [4.42, 6.45, 6.77], [2.89, 1.19, 9.12], [4.35, 1.31, 1.39], [4.56, 5.67, 3.69], [6.93, 9.68, 0.82], [6.65, 4.16, 6.77], [10.24, 8.84, 0.28], [4.74, 9.47, 9.26], [7.41, 6.62, 1.48], [2.03, 3.99, 8.11], [9.1, 6.7, 7.05], [1.57, 7.05, 8.74], [8.75, 8.83, 3.45], [7.06, 6.72, 9.46], [3.55, 2.92, 4.66], [6.25, 1.01, 4.01], [4.21, 6.83, 0.22], [10.27, 5.15, 2.15], [4.53, 8.94, 3.32], [1.15, 5.19, 5.08], [5.15, 3.99, 9.66], [10.85, 1.39, 10.76], [1.82, 4.18, 0.23], [1.38, 10.49, 3.12], [6.82, 3.54, 1.84], [9.24, 10.87, 5.76], [0.84, 8.35, 5.55], [8.95, 3.15, 4.78]], "O": [[2.79, 4.61, 3.72], [6.61, 8.34, 2.5], [10.02, 1.82, 5.91], [10.66, 4.05, 3.89], [1.0, 8.95, 1.56], [5.75, 5.53, 8.18], [3.34, 10.34, 2.17], [5.39, 10.08, 4.85], [1.78, 3.49, 6.12], [10.59, 9.69, 4.35], [7.08, 2.37, 5.59], [10.9, 3.42, 0.97], [1.32, 2.59, 9.56], [4.91, 4.61, 5.62], [5.04, 7.32, 4.89], [8.11, 10.83, 4.05], [8.11, 7.84, 5.26], [3.8, 7.17, 2.25], [0.05, 0.87, 1.96], [6.01, 5.6, 0.13], [5.9, 2.63, 0.21], [2.55, 9.39, 4.59], [5.13, 2.61, 3.07], [7.65, 7.98, 7.91], [4.88, 8.39, 7.44], [4.39, 0.07, 7.92], [3.01, 8.19, 10.04], [9.94, 9.54, 7.13], [4.44, 1.37, 5.61], [9.1, 2.35, 10.05], [1.86, 1.51, 4.08], [2.66, 2.54, 1.29], [1.0, 5.93, 1.18], [6.87, 10.69, 9.84], [3.83, 2.94, 8.42], [8.2, 2.44, 2.93], [0.66, 5.13, 9.33], [8.33, 7.83, 10.88], [2.57, 5.88, 7.33], [0.1, 6.54, 6.5], [8.55, 5.42, 8.66], [9.06, 6.78, 2.89], [3.42, 5.12, 10.23], [7.36, 10.65, 6.93], [8.92, 9.89, 1.61], [1.15, 6.95, 4.05], [1.75, 0.57, 7.25], [8.29, 5.0, 5.76], [5.74, 8.21, 10.55], [4.05, 0.12, 10.56], [6.09, 0.26, 2.0], [9.83, 10.54, 9.88], [6.52, 5.31, 3.01], [8.51, 4.82, 0.94], [10.88, 8.13, 9.36], [1.95, 8.75, 7.3], [6.6, 2.78, 8.4], [1.45, 10.86, 10.14]], "Zn": [[9.1, 0.77, 2.48], [1.75, 7.28, 2.29], [2.54, 9.74, 0.41], [1.08, 2.52, 2.56], [7.31, 1.7, 9.99], [1.0, 1.71, 5.87], [7.73, 6.17, 4.31]]}}, "density": {"method": "The volume that VASP's r²SCAN+rVV10 gave after the learned potential's quench.", "known_error": "It was 4% from the measured density (root mean square) in 45 oxide glasses and dense films.", "g_per_cm3": 6.75}, "thermal_conductivity": {"method": "Calculated by the harmonic theory of Allen and Feldman, in r²SCAN+rVV10 without spin, by our plane-wave PAW DFT code. That relaxed the cell's atoms again at its volume, to 0.003 eV/Å, and found its force constants by perturbation theory, at 500 eV and Γ. They were interpolated to 4×4×4 wavevectors, with the long-ranged forces of the Born charges. A mode's diffusivity sums its couplings to the others by the heat flux, and we gave that sum's delta function a Gaussian's standard deviation of 1 meV, which is four spacings of the lower half of the modes. The modes have Bose–Einstein statistics, and the structure is frozen at every temperature. Anharmonicity, the long free paths of sound waves, any electrons' heat and a film's interfaces are left out.", "known_error": "It usually reads low, and it failed its check on films. For about 55 bulk oxide glasses at room temperature, it gave a median 0.8 of the measured value, and 0.65 to 1.1 for eight in ten. About a quarter of those were measured as diffusivities, which we multiplied by our own heat capacities. For 19 oxide and nitride films the median was 0.8 too, but that range was 0.5 to 1.6, and it predicted the changes between one laboratory's films no better than assuming none. In–Zn and In–Ga–Zn oxides read 0.45 to 0.75, and no oxide of Hf or Zr could be checked. Other temperatures are nearly unchecked, and the cold values can be much lower still, as Si₃N₄'s was at 100 K.", "at_300_k_w_per_m_k": 0.811, "along_x_y_and_z_at_300_k_w_per_m_k": [0.752, 0.877, 0.805], "by_temperature_w_per_m_k": {"100 K": 0.461, "150 K": 0.602, "200 K": 0.7, "250 K": 0.766, "300 K": 0.811, "400 K": 0.864, "500 K": 0.893, "600 K": 0.91}}, "dielectric_response": {"method": "Perturbation theory in r²SCAN+rVV10 by our DFT code, on a shifted 2×2×2 mesh, with the ions' part from the harmonic modes at Γ. One soft mode can dominate that part in a cell.", "known_error": "These weren't themselves checked against measurements. In 356 oxide cells both constants were a median 2% above those of a method in VASP, whose static constant erred by about 25% against measured oxides. That one was 1.6 to 1.8 times too high for five of nine films with much La or Zr, and only 0.4 to 0.6 of the four highest measured constants, those of Nb₂O₅, SrTa₂O₆, LaLuO₃ and a bismuth borate.", "electronic_dielectric_constant": 4.55, "static_dielectric_constant": 16.5, "mean_born_charges_e": {"In": 3.25, "O": -2.16, "Zn": 2.15}}, "notes_on_the_results": {"remarks": ["3 of the 6 melts showed Bragg peaks at first, and ended amorphous only when cooled again, faster."]}, "run_times": ["r²SCAN+rVV10 relaxation, perturbation theory with a field and Allen–Feldman sums in our DFT code (99 atoms): 775 s on 16 vCPUs (AMD EPYC)."]}